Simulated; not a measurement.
{"formula": "BiSe2", "space_group": "C2/m", "property": "lattice thermal conductivity", "of": {"temperature_K": 600}, "method": {"name": "the phonons' Boltzmann equation by relaxation times, with three-phonon and isotope scattering, and wave-like tunnelling between branches, on forces from r²SCAN+rVV10", "program": "The DFT code and phono3py 4.13, with our own scripts for the force constants", "known_error": "In our tests near 300 K, some in PBEsol, crystals that were too anharmonic for this method or had imaginary modes came out at 0.3 to 4 times the measured value."}, "notes": ["An element's sites are numbered in the order in which the structure lists them.", "Wavevectors q are in the reciprocal axes of the conventional cell.", "The vibrations are calculated without spin–orbit coupling, which can shift them with such heavy atoms.", "The remaining notes are on the crystal's structure and ground state.", "Without spin–orbit coupling, the gap in r²SCAN+rVV10 of a compound of Pb, Bi or Po can be far wider than the real one, as it is in PbTe and Bi₂Te₃.", "With spin–orbit coupling a gap in r²SCAN+rVV10 is usually too narrow, so it needn't be nearer the real one than the gap without."], "caution": "Some of these results are doubtful; see the notes after them.", "structure": {"cell": {"a": 15.472, "b": 4.196, "c": 5.863, "beta": 107.83}, "sites": [["Bi", "4i", 0.1324, 0, 0.4329], ["Se", "4i", 0.292, 0, 0.7922], ["Se", "4i", 0.4396, 0, 0.3109]], "relaxed_in": "r²SCAN+rVV10", "starting_structure": "a calculated one from the Alexandria database"}, "values": {"conductivity_W_per_m_K": null}, "ground_state": {"method": "r²SCAN+rVV10", "program": "dft", "energy_above_hull_meV_per_atom": 62, "magnetic_order": "none"}, "notes_on_the_results": {"notes": ["The conductivity isn't settled, since the fitted force constants give imaginary phonons, among them a long sound wave of 4i cm⁻¹ at q = (0, 1/11, 0) (in the Brillouin zone of C2/m), with 57% of its kinetic energy on Bi and 43% on Se (22% on Se2 and 21% on Se1), which may be the fit's error or a real instability.", "With the imaginary modes simply left out, phono3py gives 0.96 W/(m K) at 600 K, as a mean over directions, with principal values from 0.44 to 1.4. That is by relaxation times and tunnelling, and without four-phonon scattering. It may be far off, and counts as no value. In our test in DFT, five real crystals with modes of up to 110i cm⁻¹ came out at 0.3 to 1.9 times their measured conductivities.", "A separate calculation of its harmonic spectrum, by frozen waves, found no imaginary mode at its own wavevectors.", "The remaining notes are on the crystal's structure and ground state.", "The crystal's relaxation began in space group P-1 with 6 atoms in the primitive cell, and ended within 0.03 Å of the higher symmetry of space group C2/m.", "Another structure of this formula, one from the Materials Project in space group C2/m too but with its atoms arranged differently, lies 47 meV per atom below the crystal."]}, "run_times": {"this_property": ["Drawing of randomly displaced supercells: 2 s on 4 vCPUs (AMD EPYC).", "r²SCAN+rVV10 single point, 104 runs: from 8 s (24 atoms, 12 k-points) to 21 s (30 atoms, 18 k-points) on 16 vCPUs (AMD EPYC), summing to 19 min.", "r²SCAN+rVV10 single point, 144 runs: from 15 s (18 atoms, 8 k-points) to 32 s (30 atoms, 6 k-points) on 4 vCPUs (AMD EPYC), summing to 53 min.", "r²SCAN DFPT permittivity and Born charges with their ground state (6 atoms, 144 k-points, 864-point k-mesh for the density and further k-points of its own for the field's response): 2.4 min on 16 vCPUs (AMD EPYC).", "phono3py, harmonic phonons, after a fit of force constants to given forces (6 atoms, 2,210 q-points): 30 s on 16 vCPUs (AMD EPYC).", "phono3py, phonon Boltzmann transport by relaxation times with three-phonon scattering, after a fit of force constants to given forces (6 atoms, 2,210 q-points): 4.5 min on 16 vCPUs (AMD EPYC).", "Together these used 11 vCPU-hours."]}}